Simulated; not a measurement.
{"formula": "SrCuIn5", "space_group": "P4/mmm", "property": "orbital make-up of the electronic states", "method": {"name": "r²SCAN, with Löwdin's projections of the states", "program": "our DFT code", "known_error": "In our tests on 61 crystals, our DFT code and VASP agreed within 0.05 eV on a centre and 1 point on a share nine times in ten, but another choice of orbitals often changes a share by 10 to 60% of itself, and typically moves a centre by 0.1 eV, or by 0.3 for an early metal's d and 0.7 for a metal's p."}, "notes": ["Our DFT code projects the states on free atoms' orbitals, made orthogonal by Löwdin's method, and our own script averages over energy, so counts and shares are approximate.", "A shell's centre is the mean energy of the middle 80% of its filled states, over all its element's atoms, and its marks are the means around their 10% and 90% points. Its count includes its share of the bonds, so a formally empty shell has one too.", "Energies are from the Fermi level, and states are counted down to −12 eV, or −17 for In 5s and In 5p. A shell may have gaps between its marks, so its centre is a mean and needn't be a level. Weight in a distant band can pull a mark far out, and the centre too.", "Densities of states are of both spins, and are converged to about 5%, except beside narrow peaks and in dips. Those at the Fermi level are averaged over about 0.1 eV, so beside a steep edge they take in its tail.", "The rest of the states lies in shells that aren't named, such as most elements' outer s, or in no orbital, as between the atoms. Most metals' empty p shells aren't projected on, so their neighbours' counts and shares take in part of that weight.", "The empty d shell of Sr is projected on for the shares, and not for the counts.", "The d shell of Sr is wide enough to take in part of the neighbours' states, so its weight at the Fermi level can be too high.", "These states are calculated without spin–orbit coupling, which would split In 5p."], "structure": {"cell": {"a": 4.76, "c": 7.689}, "sites": [["Sr", "1a", 0, 0, 0], ["Cu", "1b", 0, 0, 0.5], ["In", "1c", 0.5, 0.5, 0], ["In", "4i", 0, 0.5, 0.3066]], "relaxed_in": "r²SCAN", "starting_structure": "a calculated one from the Alexandria database"}, "values": {"filled_shells": {"Cu 3d": {"electrons_per_atom": 9.7, "centre_eV": -3.43, "lower_mark_eV": -4.0, "upper_mark_eV": -2.7}, "In 5s": {"electrons_per_atom": 1.3, "centre_eV": -5.22, "lower_mark_eV": -8.1, "upper_mark_eV": -1.5}, "In 5p": {"electrons_per_atom": 2.1, "centre_eV": -2.89, "lower_mark_eV": -6.9, "upper_mark_eV": -0.5}}, "states_at_the_fermi_level_per_eV_per_atom": 0.46, "mean_states_per_eV_per_atom_in_ranges_from_the_fermi_level": {"−1.5 to 0 eV": 0.4, "−0.3 to 0 eV": 0.4, "0 to 0.3 eV": 0.44, "0 to 1.5 eV": 0.39}, "shares_at_the_fermi_level_percent": {"In 5p": 63, "In 5s": 16, "Sr 4d": 13, "Cu 3d": 4, "the rest": 4}, "states_at_the_fermi_level_per_eV_per_atom_of_its_element": {"Sr 4d": 0.4, "Cu 3d": 0.14, "In 5s": 0.1, "In 5p": 0.4}}, "ground_state": {"method": "r²SCAN", "program": "our DFT code", "energy_above_hull_meV_per_atom": 71, "magnetic_order": "none"}, "notes_on_the_results": {"notes": ["Within 1.5 eV of the Fermi level the density of states, per eV and atom and averaged over about 0.1 eV, is highest (0.48) at the lower end of that range. Within 1.5 eV of the Fermi level it is lowest (0.28) at +1.30 eV."]}, "run_times": {"this_property": ["Our DFT code, r²SCAN single point with density of states, 2 runs (7 atoms, 320 k-points, 1,764-point k-mesh for the density of states): 38 to 40 s each on 4 vCPUs (AMD EPYC).", "Of these, the runs added for the analysis of the shells (methods run: r²SCAN) used 2.5 vCPU-minutes.", "Of these, the runs added for the analysis of the Fermi level (methods run: r²SCAN) used 2.7 vCPU-minutes.", "A calculation may also rest on runs that weren't added for it."]}}